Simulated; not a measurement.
{"formula": "Fr2Ti2O5", "space_group": "C2/m", "property": "Bader charges", "method": {"name": "r²SCAN+U (U = 1.4 eV on Ti), with Bader's analysis of the density", "program": "our DFT code", "known_error": "In our tests on over 100 crystals, our DFT code's and VASP's mean charges of an element differed by 0.01 e in the median, and by about 0.3 e at most, in perchlorates, where our DFT code's match a calculation with all the electrons."}, "notes": ["Sites are numbered by element in the order of the structure's list, and are given only where an element's atoms differ by 0.05 e or more.", "A Bader charge is not an oxidation state: in a salt it's usually smaller, and in an alloy it also counts how the atoms share the space.", "Our own script averages the atoms' charges, and gives any maximum of the density on a bond between two like atoms of a non-metal or metalloid to those atoms.", "The values leave out spin–orbit coupling.", "The remaining notes are on the crystal's structure and ground state.", "Nearly all the compounds of Fr from which the hull is built are copies of like elements' compounds, so a missing competing phase is likelier than usual.", "In our tests on oxides, the gap in r²SCAN with a U missed measured ones by 0.5 eV on average, and was about as often too wide as too narrow."], "structure": {"cell": {"a": 11.459, "b": 3.878, "c": 7.748, "beta": 101.7}, "sites": [["Fr", "4i", 0.394, 0, 0.652], ["Ti", "4i", 0.1463, 0, 0.9212], ["O", "2a", 0, 0, 0], ["O", "4i", 0.1169, 0, 0.6947], ["O", "4i", 0.3211, 0, 0.0194]], "relaxed_in": "r²SCAN+U (U = 1.4 eV on Ti)", "starting_structure": "a guess, made by putting other elements into another crystal's structure, with its cell estimated from like compounds, by learned potentials and a fit to DFT's volumes"}, "values": {"mean_charges_e": {"Fr": 0.86, "Ti": 2.28, "O": -1.26}, "charges_of_unlike_sites_e": {"O1": -1.29, "O2": -1.18, "O3": -1.32}, "mean_basin_volumes_Å3": {"Fr": 35.9, "Ti": 7.8, "O": 16.2}}, "ground_state": {"method": "r²SCAN+U", "program": "our DFT code", "energy_above_hull_meV_per_atom": 0, "magnetic_order": "none"}, "run_times": {"this_property": ["Our DFT code, r²SCAN+U single point with Bader charges (9 atoms, 240 k-points): 36 s on 4 vCPUs (Intel Xeon)."]}}